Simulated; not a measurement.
{"formula": "TiNbSbO6", "space_group": "P-1", "property": "surface energy and band edges", "of": {"face": "(0 0 1)", "termination": "half a plane of Sb, with 2 O at 1.13 Å beneath it as cut"}, "method": {"name": "r²SCAN on a slab, with HSE06 for the band edges that are marked so", "program": "dft", "known_error": "In our tests on ten faces, ionisation energies were on average 0.4 eV off in HSE06 and 0.8 in r²SCAN, and up to 1.1 and 1.7 too low (MgO), and seven faces' affinities 0.3 and 0.4 eV off on average, and up to 0.9 and 1.2; the surface energy is untested."}, "notes": ["The cut leaves half of one plane on each side, and a face that ends in a whole plane can have very different values.", "The cut breaks 14.9 Sb–O (2.02 to 2.20 Å) bonds per nm², for the two new faces together.", "The slab is bare and stoichiometric. A learned potential (PET-OMat) chose its cut and starting positions, from which r²SCAN relaxed it, with its middle held. A reconstruction may have been missed.", "The values leave out spin–orbit coupling.", "The remaining notes are on the crystal's structure and ground state.", "The gap in r²SCAN is typically 20 to 30% too narrow, by our tests."], "structure": {"cell": {"a": 4.847, "b": 5.523, "c": 8.641, "alpha": 91.48, "beta": 106.28, "gamma": 90.81}, "sites": [["Ti", "2i", 0.0691, 0.3227, 0.152], ["Nb", "2i", 0.4107, 0.1816, 0.848], ["Sb", "2i", 0.3011, 0.7439, 0.5014], ["O", "2i", 0.0952, 0.9237, 0.7768], ["O", "2i", 0.1754, 0.4317, 0.7751], ["O", "2i", 0.2211, 0.6531, 0.0603], ["O", "2i", 0.3397, 0.1536, 0.0622], ["O", "2i", 0.3501, 0.4164, 0.3616], ["O", "2i", 0.4852, 0.0853, 0.6358]], "relaxed_in": "r²SCAN", "starting_structure": "a calculated one from the Materials Project", "slab": {"atoms": 54, "thickness_A": 24.9, "surface_cell": {"a": 4.85, "b": 5.52, "gamma": 90.8}}}, "values": {"surface_energy_J_per_m2": 0.47, "ionisation_energy_eV": 6.01, "electron_affinity_eV": 3.42, "ionisation_energy_hse06_eV": 6.42, "electron_affinity_hse06_eV": 2.98, "gap_at_face_eV": 2.59, "tensile_surface_stress_averaged_over_directions_N_per_m": -0.2, "outer_atoms_move_out_from_slab_middle_A": {"Sb": -0.7}}, "ground_state": {"method": "r²SCAN", "program": "dft", "energy_above_hull_meV_per_atom": 7, "magnetic_order": "none"}, "run_times": {"this_property": ["The learned potential PET-OMat, first guess at the structure, which DFT may not use (18 atoms): 14 s on 4 vCPUs (Intel Xeon).", "The learned potential PET-OMat, screening and relaxations of candidate slabs, 4 runs: from 67 s (at most 128 atoms, 1 face) to 12 min (at most 128 atoms, 15 faces) on 16 vCPUs, summing to 20 min.", "r²SCAN relaxation in a fixed cell, 6 runs (cell with vacuum): from 15 s (36 atoms, 12 k-points, 7 steps) to 46 s (90 atoms, 8 k-points, 6 steps) on 16 vCPUs, summing to 2.8 min.", "r²SCAN single point, 7 runs (cell with vacuum): from 11 s (36 atoms, 15 k-points) to 40 s (90 atoms, 10 k-points) on 16 vCPUs (AMD EPYC), summing to 2.8 min.", "r²SCAN single point, 5 runs: from 13 s (18 atoms, 60 k-points) to 20 s (36 atoms, 6 k-points, cell with vacuum) on 4 vCPUs (AMD EPYC), summing to 82 s.", "r²SCAN single point with band energies, 3 runs (cell with vacuum): from 46 s (90 atoms, 10 k-points, bands at 22 k-points) to 74 s (54 atoms, 15 k-points, bands at 29 k-points) on 16 vCPUs, summing to 2.8 min.", "r²SCAN single point with band energies, 2 runs (18 atoms, bands at 1 k-point): 8 s (36 k-points) and 12 s (48 k-points) on 4 vCPUs (AMD EPYC).", "HSE06 single point with band energies, 2 runs (18 atoms, 48 k-points): 26 s (bands at 3 k-points) and 98 s (bands at 1 k-point) on 16 vCPUs.", "HSE06 single point, 3 runs (cell with vacuum): from 32 s (36 atoms, 9 k-points) to 77 s (54 atoms, 6 k-points) on 16 vCPUs, summing to 2.5 min.", "Together these used 8.9 vCPU-hours.", "These runs were for 3 cuts of its faces together."]}}